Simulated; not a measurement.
{"formula": "TlAgMn2Br6", "space_group": "C2/c", "property": "magnetic ground state among collinear orders", "method": {"name": "r²SCAN+U+rVV10 (U = 1.7 eV on Mn)", "program": "dft", "known_error": "On oxides and halides with a U in our tests, it told rightly whether a magnet has a net moment or is an antiferromagnet in 158 of 184, missed measured ordered moments by 0.3 μB on average, and gave an order to 10 of 11 that really have none. Its competing phases and elements may have used any of our builds. Put on one zero, their energies agreed within 0.13 meV per atom in nine of ten, but about one magnetic run in fifty ended in another state."}, "notes": ["The moments are spins alone, and a site's is that within a sphere whose radius is about 0.4 of its atom's shortest bond.", "The values with spin–orbit coupling rest on a further run, with no atom moved and the spins started along c. All the others leave it out.", "In our tests on five chlorides and bromides, the gap in r²SCAN with a U was up to 1.5 eV too narrow."], "caution": "Some of these results are doubtful; see the notes after them.", "values": {"magnetic_order": "antiferromagnetic", "kind_of_order_is_decided_in_this_method": true, "net_moment_μB_per_formula_unit": 0.0, "site_moments_μB": {"Mn": [4.41, -4.41]}, "with_spin_orbit": {"sizes_of_spin_moments_μB": {"Mn": 4.41}}, "without_it_on_the_same_k_points": {"sizes_of_spin_moments_μB": {"Mn": 4.41}}, "list_of_orders": [{"order": "the ground state's order (spins opposed in all of the Mn–Mn pairs at 4.15 Å, none at 5.54 Å, all at 5.58 Å and none at 6.01 Å)", "energy_meV_per_magnetic_atom": -13.2}, {"order": "spins opposed in all of the Mn–Mn pairs at 4.15 Å, all at 5.54 Å, none at 5.58 Å and all at 6.01 Å", "energy_meV_per_magnetic_atom": -13.1}, {"order": "spins opposed in all of the Mn–Mn pairs at 4.15 Å, none at 5.54 Å, all at 5.58 Å and all at 6.01 Å", "energy_meV_per_magnetic_atom": -13.0}, {"order": "spins opposed in all of the Mn–Mn pairs at 4.15 Å, all at 5.54 Å, none at 5.58 Å and none at 6.01 Å", "energy_meV_per_magnetic_atom": -12.8}, {"order": "parallel spins", "energy_meV_per_magnetic_atom": 0}]}, "structure": {"cell": {"a": 14.453, "b": 12.238, "c": 7.691, "beta": 111.07}, "sites": [["Tl", "4e", 0, 0.1536, 0.25], ["Ag", "4e", 0, 0.7937, 0.25], ["Mn", "8f", 0.1889, 0.4372, 0.229], ["Br", "8f", 0.1259, 0.0543, 0.6579], ["Br", "8f", 0.1427, 0.2603, 0.058], ["Br", "8f", 0.122, 0.4097, 0.4931]], "relaxed_in": "r²SCAN+U+rVV10 (U = 1.7 eV on Mn)", "starting_structure": "a calculated one from the Alexandria database"}, "ground_state": {"method": "r²SCAN+U+rVV10", "program": "dft", "energy_above_hull_meV_per_atom": 104}, "notes_on_the_results": {"notes": ["By their coarse meshes of k-points, the list's energies can be several meV off.", "The crystal's relaxation moved far from the starting structure.", "Spins are opposed in all of the Mn–Mn pairs at 4.14 Å and in none at 5.54 Å. The spins form (110) layers 1.1 to 4.5 Å apart, two up and two down.", "This is the lowest state found from 14 collinear starts. The list's distances and energies, per Mn, are from rougher runs with fewer k-points, on the structure relaxed from parallel spins. With the two compared states relaxed and with the full k-points, this state lies 13.5 meV per Mn below parallel spins. The list leaves out further states, from −6.8 up."]}}